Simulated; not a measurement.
{"formula": "Ba2PdPtO6", "space_group": "P-3m1", "property": "refractive index and optical absorption", "method": {"name": "r²SCAN by independent particles, moved to HSE06's gap, without excitons, local fields, phonons or spin–orbit coupling", "program": "dft", "known_error": "In our tests on 54 crystals with direct gaps over 1.2 eV, it missed the refractive index measured below the gap by 3% on average, while Abbe numbers were about a quarter too high, and absorption near the edge was often only half the measured."}, "notes": ["If p, d or f levels of Pt form a band edge, spin–orbit coupling mixes them, which can brighten a weak or forbidden transition, though not one that parity forbids.", "If this gap lies between the filled and the empty d levels of Pd and Pt, excitations within that shell can absorb light far below it.", "The onsets share the error of HSE06's gap. We have no test on such crystals, and in our tests on nine compounds of Pd, Pt or Ir without moments, none an oxide, fluoride or chloride, HSE06 missed the measured gap by 0.3 eV on average, either way.", "The remaining notes are on the crystal's structure and ground state.", "In our tests on compounds of Rh, Ir, Pd, Pt or Au with oxygen or a halogen, the gap in r²SCAN was typically 30 to 50% narrower than HSE06's, which may itself be too wide."], "caution": "Some of these results are doubtful; see the notes after them.", "values": {"refractive_index_at_long_wavelengths": 2.29, "electronic_permittivity": 5.25, "refractive_index_at_589_nm": 2.41, "refractive_index_at_589_nm_by_polarisation": {"across c": 2.3, "along c": 2.61}, "birefringence_at_long_wavelengths": 0.278, "birefringence_at_589_nm": 0.312, "abbe_number": 13, "onset_of_direct_absorption_at_1_per_μm_eV": 3.11, "onset_above_band_gap_eV": 0.25, "onset_of_direct_absorption_at_10_per_μm_eV": 3.2, "direct_absorption_at_589_nm_per_μm": 0, "efficiency_of_an_ideal_solar_cell_0.5_μm_thick_by_direct_absorption_percent": 3.1}, "structure": {"cell": {"a": 5.691, "c": 5.366}, "sites": [["Ba", "2d", "1/3", "2/3", 0.2423], ["Pd", "1a", 0, 0, 0], ["Pt", "1b", 0, 0, 0.5], ["O", "6i", 0.1537, 0.8463, 0.7517]], "relaxed_in": "r²SCAN", "starting_structure": "a calculated one from the Alexandria database"}, "ground_state": {"method": "r²SCAN", "program": "dft", "energy_above_hull_meV_per_atom": 32, "magnetic_order": "none"}, "notes_on_the_results": {"notes": ["Every transition is moved up by 1.18 eV, which makes the least direct gap 3.07 eV, as in HSE06. The band gap in HSE06 is 2.86 eV, and without phonons nothing is absorbed between the two.", "The transition across r²SCAN's least direct gap, at M, is forbidden or nearly so: its Kane energy 2|p|²/m is under 0.01 eV. The first transition at that point whose mean Kane energy is 1 eV or more lies 2.53 eV higher.", "The polarisations' onsets lie close together: their spread, from where one reaches 1 per μm to where all do, is 0.03 eV.", "Up to 10 eV, the mean ε₂, smoothed, has peaks of 2.2 at 3.6 eV, 10 at 5.0 eV, 7.4 at 6.2 eV and 4.0 at 8.0 eV.", "Sunlight (AM1.5G) offers 2.7 mA/cm² above the band gap of 2.86 eV, of which a film 500 nm thick on a mirror, with no reflection at its front, absorbs 1.3 by direct transitions. With only the radiative loss of a perfect absorber with that gap, a film's efficiency would be 3.1%.", "Spin–orbit coupling, which is left out, narrows the least direct gap by 0.07 eV, and may move the onsets by as much."]}, "run_times": {"this_property": ["HSE06 single point with band energies (10 atoms, 80 k-points, bands at 7 k-points): 24 s on 16 vCPUs (AMD EPYC).", "r²SCAN single point with independent-particle optics, 2 runs (10 atoms, 150 k-points): 10 s (1 k-point for the optics, 36 empty bands) and 4.7 min (53 empty bands) on 4 vCPUs (AMD EPYC).", "Together these used 26 vCPU-minutes."]}}